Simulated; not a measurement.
{"formula": "CeNiF6", "space_group": "Fm-3m", "property": "magnetic ground state among collinear orders", "method": {"name": "r²SCAN+U (U = 1 eV on Ce and 2.4 eV on Ni)", "program": "dft", "known_error": "On oxides and halides with a U in our tests, it told rightly whether a magnet has a net moment or is an antiferromagnet in 158 of 184, missed measured ordered moments by 0.3 μB on average, and gave an order to 10 of 11 that really have none."}, "notes": ["The moments are spins alone, and a site's is that within a sphere whose radius is about 0.4 of its atom's shortest bond.", "In our tests on five chlorides and bromides, the gap in r²SCAN with a U was up to 1.5 eV too narrow. We have tested no fluoride, whose gap may be several eV too narrow."], "caution": "Some of these results are doubtful; see the notes after them.", "values": {"magnetic_order": "ferromagnetic", "kind_of_order_is_decided_in_this_method": false, "net_moment_μB_per_formula_unit": 2.0, "magnetisation_T": 0.16, "site_moments_μB": {"Ce": 0.07, "Ni": 1.74}, "list_of_orders": [{"order": "parallel spins", "energy_meV_per_magnetic_atom": 0}, {"order": "spins opposed in 2/3 of the Ni–Ni pairs at 5.88 Å", "energy_meV_per_magnetic_atom": 0.3}, {"order": "spins opposed in 7/12 of the Ni–Ni pairs at 5.88 Å", "energy_meV_per_magnetic_atom": 1.3}, {"order": "spins opposed in half of the Ni–Ni pairs at 5.88 Å", "energy_meV_per_magnetic_atom": 2.7}]}, "structure": {"cell": {"a": 8.311}, "sites": [["Ce", "4a", 0, 0, 0], ["Ni", "4b", 0.5, 0.5, 0.5], ["F", "24e", 0.2606, 0, 0]], "relaxed_in": "r²SCAN+U (U = 1 eV on Ce and 2.4 eV on Ni)", "starting_structure": "a calculated one from the Alexandria database"}, "ground_state": {"method": "r²SCAN+U", "program": "dft", "energy_above_hull_meV_per_atom": 50}, "notes_on_the_results": {"notes": ["By their coarse meshes of k-points, the list's energies can be several meV off.", "The magnetic order is undecided, since the lowest states are too close to rank with confidence. One of them has opposed spins and no net moment, and the values are for another.", "This is the lowest state found from five collinear starts. The list's distances and energies, per Ni, are from rougher runs with fewer k-points, on the structure relaxed from parallel spins. With the full k-points, and relaxed only where that promised a gain, the best other state lies within 0.1 meV per Ni of it. In the rougher runs, an opposed order at +2.7 meV per Ni has a gap in r²SCAN+U that is 0.08 eV wider than parallel spins'. The list leaves out the state without moments, which lies at +2892."]}}